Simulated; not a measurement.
{"formula": "CuI", "space_group": "F-43m", "property": "the electronic permittivity and Born charges in a chosen functional, on the same structure", "method": {"name": "the electrons' response, starting from the crystal as relaxed in r²SCAN+rVV10", "program": "our DFT code", "settings": {"functional": "r2scan"}, "run_in": "r²SCAN", "as_run": ["Our DFT code calculated the response to a field by perturbation theory in r²SCAN, on the structure from r²SCAN+rVV10."], "by_quantity": ["birefringence: r²SCAN, on the structure from r²SCAN+rVV10, of the electrons alone, at long wavelengths; in size", "electronic permittivity: r²SCAN, on the structure from r²SCAN+rVV10", "refractive index: r²SCAN, on the structure from r²SCAN+rVV10, of the electrons alone, at long wavelengths"], "in_general": "Perturbation theory in the chosen functional, with no U, gives the electrons' response to a uniform field, with local fields and exchange and correlation. The structure and magnetic order stay the ground state's, so a difference between functionals is the electrons' alone. Against about 20 crystals' measurements, the mean permittivity in PBEsol was typically 10% high, in r²SCAN 4% high and in HSE06 2% off, more at narrow gaps. Our DFT code, or in a repeat VASP, gives the permittivity and the Born charges, and our own scripts impose the crystal's symmetry and the charges' sum rule, and take square roots for the indices."}, "notes": ["Our DFT code calculated the response to a field by perturbation theory in r²SCAN, on the structure from r²SCAN+rVV10."], "structure": {"cell": {"a": 5.981}, "sites": [["Cu", "4a", 0, 0, 0], ["I", "4c", 0.25, 0.25, 0.25]], "relaxed_in": "r²SCAN+rVV10", "starting_structure": "a measured one from the Crystallography Open Database"}, "values": {"electronic_permittivity_in_r²SCAN": 5.76, "refractive_index_in_r²SCAN": 2.399, "birefringence_in_r²SCAN": 0}, "notes_on_the_results": {"notes": ["Electronic permittivity ε∞, with the ions held: 5.76. Well below the gap and above the vibrations, the mean gives a refractive index of 2.399.", "Born charges in e, as means over directions: Cu +1.00, I −1.00."]}, "run_times": {"this_calculation": ["Our DFT code, r²SCAN single point (2 atoms, 7×7×7 k-mesh): 2 s on 4 vCPUs (Intel Xeon).", "Our DFT code, r²SCAN DFPT permittivity and Born charges with their ground state (2 atoms, 7×7×7 k-mesh, 8×8×8 k-mesh for the field's response in a reduced basis): 30 s on 4 vCPUs (Intel Xeon).", "Together these used 2.1 vCPU-minutes."]}}